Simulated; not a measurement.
{"formula": "Ni3Te2", "space_group": "Ibam", "property": "Bader charges", "method": {"name": "r²SCAN, with Bader's analysis of the density", "program": "our DFT code", "known_error": "In our tests on over 100 crystals, our DFT code's and VASP's mean charges of an element differed by 0.01 e in the median, and by about 0.3 e at most, in perchlorates, where our DFT code's match a calculation with all the electrons."}, "notes": ["Sites are numbered by element in the order of the structure's list, and are given only where an element's atoms differ by 0.05 e or more.", "A Bader charge is not an oxidation state: in a salt it's usually smaller, and in an alloy it also counts how the atoms share the space.", "Our own script averages the atoms' charges, and gives any maximum of the density on a bond between two like atoms of a non-metal or metalloid to those atoms.", "Electrons between the atoms, as in an electride, count as an atom's unless the density has a maximum there.", "The values leave out spin–orbit coupling."], "caution": "The crystal's structure or ground state is in some doubt; see the notes after the results.", "values": {"mean_charges_e": {"Ni": 0.06, "Te": -0.09}, "charges_of_unlike_sites_e": {"Ni1": -0.02, "Ni2": 0.1}, "mean_basin_volumes_Å3": {"Ni": 12.3, "Te": 22.7}}, "structure": {"cell": {"a": 6.017, "b": 10.409, "c": 5.261}, "sites": [["Ni", "4a", 0, 0, 0.25], ["Ni", "8j", 0.1704, 0.3902, 0], ["Te", "8j", 0.2416, 0.642, 0]], "relaxed_in": "r²SCAN", "starting_structure": "a calculated one from the Alexandria database"}, "ground_state": {"method": "r²SCAN", "program": "our DFT code", "energy_above_hull_meV_per_atom": 67, "magnetic_order": "none"}, "notes_on_the_results": {"notes": ["The remaining notes are on the crystal's structure and ground state.", "The crystal lies 67 meV per atom above another structure of this formula, one built by analogy with a form of Ni₃Se₂, in space group R32.", "Another structure of this formula, a measured one (COD 1533591) in space group P2_1/m, lies 53 meV per atom below the crystal."]}, "run_times": {"this_property": ["Our DFT code, r²SCAN single point with Bader charges (10 atoms, 600 k-points): 1.7 min on 4 vCPUs (Intel Xeon)."]}}